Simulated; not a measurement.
{"formula": "Mn2CoAl2B2", "space_group": "Cmmm", "property": "surface energy and work function", "of": {"face": "(0 1 0)", "terminations": ["Al, with Co at 1.37 Å beneath it as cut", "Mn, with B at 0.67 Å beneath it as cut"]}, "method": {"name": "r²SCAN on a slab", "program": "dft", "known_error": "In our r²SCAN tests on four faces of Fe and Ni, work functions were 0.25 to 1.0 eV too low, and Fe's mean surface energy matched measurement; other magnets' are untested."}, "notes": ["The slab was started in the crystal's magnetic order, and no other was tried at the face.", "The surface stress is rough: in our test on one face of a metal, it went from 0.8 to 1.9 N/m with the mesh and the thickness.", "The moments are sizes, for each element's outermost atoms, however deep those lie. Each is within a sphere whose radius is about 0.4 of its atom's shortest bond, so a change in that bond at the face changes the value by that alone.", "The cut breaks 47.3 Mn–Al (2.64 Å) and 11.8 Al–B (2.33 Å) bonds per nm², for the two new faces together.", "The slab's two sides differ, so its energy and stress are their means, and any pair of numbers is in the order of the terminations.", "The slab is bare and stoichiometric. A learned potential (PET-OMat) chose its cut and starting positions, from which r²SCAN relaxed it, with its middle held. A reconstruction may have been missed, and no other thickness was tried.", "The remaining notes are on the crystal's structure and ground state.", "r²SCAN puts the magnetic metals Cr, Fe and Co too low in energy beside many of their compounds, so one that has been made can seem unstable, most of all where that element is among its competing phases.", "r²SCAN can give a metal moments that are too large, or that the real one lacks, and can choose the wrong order."], "values": {"mean_surface_energy_J_per_m2": 1.9, "work_function_eV": [3.45, 3.63], "mean_tensile_surface_stress_averaged_over_directions_N_per_m": 1.1, "outer_atoms_move_out_from_slab_middle_A": [{"Al": -0.04}, {"Mn": 0.06}], "moment_within_spheres_of_topmost_atoms_μB": [{"Co": 0.94, "Mn": 2.25}, {"Co": 0.76, "Mn": 3.11}], "their_moment_within_spheres_in_the_crystal_μB": [{"Co": 0.76, "Mn": 2.33}, {"Co": 0.76, "Mn": 2.33}]}, "structure": {"cell": {"a": 2.949, "b": 16.752, "c": 2.871}, "sites": [["Mn", "4i", 0, 0.1806, 0], ["Co", "2a", 0, 0, 0], ["Al", "4j", 0, 0.4182, 0.5], ["B", "4j", 0, 0.2793, 0.5]], "relaxed_in": "r²SCAN", "starting_structure": "a calculated one, made by putting other elements into a structure from the Materials Project or the Crystallography Open Database and relaxing it with the learned potential PET-OMat", "slab": {"atoms": 28, "thickness_A": 16.8, "surface_cell": {"a": 2.95, "b": 5.74, "gamma": 90.0}}}, "ground_state": {"method": "r²SCAN", "program": "dft", "energy_above_hull_meV_per_atom": 19, "magnetic_order": "antiferromagnetic"}, "run_times": {"this_property": ["The learned potential PET-OMat, first guess at the structure, which DFT may not use (14 atoms): 6 s on 4 vCPUs (AMD EPYC).", "The learned potential PET-OMat, screening and relaxations of candidate slabs, 5 runs: from 28 s (at most 96 atoms, 1 face) to 3.8 min (at most 96 atoms, 12 faces) on 16 vCPUs, summing to 7.4 min.", "r²SCAN relaxation in a fixed cell, 4 runs (spin-polarised, cell with vacuum): from 43 s (28 atoms, 91 k-points, 5 steps) to 3.9 min (56 atoms, 39 k-points, 6 steps) on 16 vCPUs (Intel Xeon), summing to 8.8 min.", "r²SCAN single point, 8 runs (spin-polarised): from 22 s (14 atoms, 1,520 k-points) to 4.7 min (56 atoms, 76 k-points, cell with vacuum) on 16 vCPUs, summing to 19 min.", "Together these used 9.3 vCPU-hours.", "These runs were for 4 cuts of its faces together."]}}